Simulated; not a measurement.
{"formula": "K2TeI6", "space_group": "P2_1/c", "property": "point defect", "of": {"defect": "Ba on K's site"}, "method": {"name": "HSE06 supercell at one k-point, with the atoms held where r²SCAN+rVV10 left them after a search in PBEsol, and corrected for its size", "program": "VASP 6.6.1, with our DFT code for the band gap and the permittivities, and pydefect 0.10.1 for the correction"}, "notes": ["Charges from +1 to −1 were calculated, in a supercell of 54 atoms whose images lie 11.4 Å apart. There, at one mean-value k-point, away from Γ, VASP relaxed eleven defect structures with PBEsol, and then, with r²SCAN+rVV10, the best at each charge that the defect held. A relaxation stops, often at its first step in the second functional, once it is predicted to gain under 4 meV more in the first or 8 meV in the second, and that gain is counted. One that runs out of steps may have up to 50 meV left. The size correction (after Kumagai and Oba) uses a static permittivity of 8.2 to 8.8 by axis.", "Only the nearest neighbours are listed, so longer bonds may be left out.", "The remaining notes are on the crystal's structure and ground state.", "The gap of a halide in r²SCAN+rVV10 is typically 25 to 35% too narrow, by our tests.", "With spin–orbit coupling a gap in r²SCAN+rVV10 is usually too narrow, so it needn't be nearer the real one than the gap without."], "caution": "Some of these results are doubtful; see the notes after them.", "structure": {"cell": {"a": 7.889, "b": 8.269, "c": 13.759, "beta": 124.45}, "sites": [["K", "4e", 0.2818, 0.0854, 0.7532], ["Te", "2a", 0, 0, 0], ["I", "4e", 0.1636, 0.0047, 0.2533], ["I", "4e", 0.2307, 0.6976, 0.0382], ["I", "4e", 0.3529, 0.1968, 0.0466]], "relaxed_in": "r²SCAN+rVV10", "starting_structure": "a calculated one from the Materials Project"}, "values": {"host_band_gap_eV": 2.17, "stable_charges": null, "transition_levels": [{"charges": "+1/0", "above_valence_band_eV": null, "below_conduction_band_eV": null}, {"charges": "0/-1", "above_valence_band_eV": null, "below_conduction_band_eV": null}]}, "ground_state": {"method": "r²SCAN+rVV10", "program": "our DFT code", "energy_above_hull_meV_per_atom": 0, "magnetic_order": "none"}, "notes_on_the_results": {"notes": ["VASP then ran HSE06 on four of the defect's structures and on the perfect cell, with the atoms held. Those are the states that were stable in r²SCAN or might become so, and the hybrid hasn't tested any other charge. The valence-band top is the perfect cell's highest level, moved by r²SCAN's step from its k-point to the true top, and the gap of 2.2 eV is HSE06's by our DFT code. These values leave out spin–orbit coupling, which narrows the ground state's gap by 0.24 eV.", "As the Fermi level rises through the gap, the defect's charge seems to go from +1 to 0, then −1. (+1/0) isn't settled: at a charge of 0, the study in r²SCAN, with self-interaction taken out, traps its electron, and the hybrid binds it less than that study does, and by under 0.6 eV if at all, on a structure from that study. Whatever that state's energy, the charges +1 and −1 cross 1.94 eV above the valence-band top and 0.23 eV below the conduction-band bottom, so the donor level is at least that deep. (0/−1) isn't settled: at a charge of 0, the study in r²SCAN, with self-interaction taken out, traps its electron, and the hybrid binds it less than that study does, and by under 0.6 eV if at all, on a structure from that study. The charge of −1 may not be stable at all, since the state at a charge of 0 may lie lower.", "Counting from the valence-band top, the study from r²SCAN+rVV10's energies, in the same gap, has (+1/0) at 1.40 eV. That study's energy at a charge of 0 isn't plain r²SCAN's, whose self-interaction tends to spread a carrier. The trapped electron's energy is taken from its orbital, as calculated in the same structure without that carrier.", "At a charge of +1, it has 8 I at 3.55 to 3.80 Å, where K had 8 I at 3.52 to 3.86 Å. At a charge of −1, it has 8 I at 3.32 to 3.95 Å, where K had 8 I at 3.52 to 3.86 Å, and 2 I atoms have moved 0.7 to 0.9 Å off their sites.", "With self-interaction taken out, the study in r²SCAN traps an electron 0.77 eV from the conduction-band bottom, at a charge of 0. Methods can differ by half an eV or more on such a carrier, even on one structure.", "At a charge of −1 at least one starting structure didn't settle, or rearranged the whole cell, and is left out. At a charge of −1 the extra electrons spread widely from each of the search's usual starting structures that settled in PBEsol, whose conduction band lies too low. So four distorted starting structures were relaxed again at a k-point where that band lies 0.20 eV higher. The lowest structure that kept those electrons localised was relaxed in r²SCAN+rVV10 at the usual k-point, and kept them there too.", "These further numbers aren't settled. A state at a charge of 0 isn't counted, since a carrier is bound less than in r²SCAN with its self-interaction taken out. If it is counted, then by HSE06's own states, at +1, 0 and −1, (+1/0) lies 0.33 eV below the conduction-band bottom, and (0/−1) lies 0.12 eV below the conduction-band bottom.", "No starting structure put a second electron into the first one's distortion, so a state with two may lie lower than any here, which would deepen its level or add one.", "The remaining notes are on the crystal's structure and ground state.", "Only estimates put some other structures of this formula higher, so one may still be lower. They rest partly on a stored DFT result in our DFT code's r²SCAN, shifted by a fit to the scale of our DFT code's r²SCAN+rVV10, and partly on a structure that a learned potential relaxed, and DFT didn't.", "The ground state's band edges weren't searched for again with spin–orbit coupling, so its gap with that may be too wide."], "on_the_method": {"known_error": "Twenty donors' levels were 0.13 eV from measured ones on average, but the eight deeper than 0.1 eV were 0.3 off and the worst 1.2."}}, "run_times": {"this_property": ["Our DFT code, r²SCAN single point (18 atoms, 18 k-points): 20 s on 4 vCPUs (AMD EPYC).", "Our DFT code, r²SCAN single point (18 atoms, 60 k-points): 16 s on 16 vCPUs (AMD EPYC).", "Our DFT code, r²SCAN single point with band energies, 6 runs (18 atoms): from 9 s (36 k-points, bands at 4 k-points) to 25 s (18 k-points, bands at 56 k-points) on 16 vCPUs (AMD EPYC), summing to 86 s.", "Our DFT code, HSE06 single point with band energies (18 atoms, 18 k-points, bands at 4 k-points): 3.4 min on 32 vCPUs (AMD EPYC).", "Our DFT code, r²SCAN DFPT Γ-point phonons, permittivity and Born charges with their ground state (18 atoms, 24 k-points, further k-points of its own for the field's response): 3.5 min on 16 vCPUs (Intel Xeon).", "pydefect, finite-size charge corrections, 21 runs: 2 to 4 s each on 4 vCPUs, summing to 57 s.", "Its runs, timed or not, include those on the perfect crystal, and the semilocal search for the defect's structures."]}}